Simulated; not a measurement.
{"formula": "CaGeO3", "space_group": "P-1", "property": "point defect", "of": {"defect": "O vacancy", "site": ["O", "2i", 0.2594, 0.3197, 0.2707]}, "method": {"name": "DD-RSH-CAM supercell at one k-point, with the atoms relaxed from where r²SCAN left them after a search in PBEsol, and corrected for its size, with r²SCAN's changes of energy in a larger supercell of 150 atoms", "program": "VASP 6.6.1, with our DFT code for the band gap and the permittivities, and pydefect 0.10.1 for the correction", "known_error": "Seven anion vacancies' levels were 0.2 eV from measured ones on average; those tests had no larger supercell and no relaxation in the hybrid."}, "notes": ["An element's sites are numbered in the order in which the structure lists them.", "In our tests on nine oxides of Zn, Cd or main-group metals, DD-RSH-CAM's gap was always wider than the measured one, by 0.7 eV on average. So this gap may be too wide, and levels may lie nearer one edge or both than is given.", "The remaining notes are on the crystal's structure and ground state.", "A real form can lie above another if it is made at high pressure or temperature. DFT can also misrank two forms, as r²SCAN puts rutile above anatase, and hcp Co above bcc.", "The gap in r²SCAN is typically 20 to 30% too narrow, by our tests."], "caution": "Some of these results are doubtful; see the notes after them.", "structure": {"cell": {"a": 7.301, "b": 7.543, "c": 8.135, "alpha": 103.48, "beta": 94.69, "gamma": 90.11}, "sites": [["Ca", "2i", 0.0305, 0.2536, 0.0124], ["Ca", "2i", 0.2586, 0.9268, 0.7078], ["Ca", "2i", 0.2613, 0.426, 0.7084], ["Ge", "2i", 0.2221, 0.5558, 0.3223], ["Ge", "2i", 0.2251, 0.1063, 0.3184], ["Ge", "2i", 0.4466, 0.7738, 0.0945], ["O", "2i", 0.026, 0.5735, 0.192], ["O", "2i", 0.0278, 0.0239, 0.1883], ["O", "2i", 0.2252, 0.6373, 0.538], ["O", "2i", 0.2304, 0.1267, 0.5321], ["O", "2i", 0.2594, 0.3197, 0.2707], ["O", "2i", 0.2892, 0.7257, 0.9194], ["O", "2i", 0.3165, 0.2292, 0.904], ["O", "2i", 0.4186, 0.6296, 0.2387], ["O", "2i", 0.421, 0.9969, 0.2261]], "relaxed_in": "r²SCAN", "starting_structure": "a measured one from the Crystallography Open Database"}, "values": {"host_band_gap_eV": 7.92, "stable_charges": [2, 0], "further_charges_may_be_stable": true, "transition_levels": [{"charges": "+2/0", "above_valence_band_eV": 3.16, "below_conduction_band_eV": 4.75}]}, "ground_state": {"method": "r²SCAN", "program": "our DFT code", "energy_above_hull_meV_per_atom": 12, "magnetic_order": "none"}, "notes_on_the_results": {"notes": ["Charges from +2 to 0 were calculated, in a supercell of 60 atoms whose images lie 9.7 Å apart. There, at one mean-value k-point, away from Γ, VASP relaxed 17 defect structures with PBEsol, and then, with r²SCAN, the best at each charge that the defect held. A relaxation stops, often at its first step in the second functional, once it is predicted to gain under 4 meV more in the first or 8 meV in the second, and that gain is counted. One that runs out of steps may have up to 50 meV left. The size correction (after Kumagai and Oba) uses a static permittivity of 7.3 to 8.2 by axis. Each of three sites of O had its own search through the charges. The numbers here are for the site O5, on which the defect costs least in r²SCAN, to within 0.1 eV, in mid-gap. Of the nine sites that O has, only three were calculated.", "VASP then relaxed the perfect cell and three of the defect's structures in DD-RSH-CAM, on the same lattice. The perfect cell's atoms moved by up to 0.06 Å, which gained 0.96 eV, and the defect's structures were given the same moves beforehand. The valence-band top is the perfect cell's highest level, moved by r²SCAN's step from its k-point to the true top. The gap of 7.92 eV is DD-RSH-CAM's by our DFT code on r²SCAN's structure, plus the 0.25 eV by which relaxing widened it at the cell's k-point. DD-RSH-CAM's share of exact exchange falls from 100% at short range to 34% at long range, which is the inverse of the crystal's electronic permittivity, and is half way between at 0.4 Å.", "With r²SCAN, VASP also relaxed the states that are stable or nearly so in a larger supercell, of 150 atoms whose images lie 12.3 Å apart, and corrected them likewise. That changed their energies by +0.02 eV at +2, +0.01 eV at +1 and −0.04 eV at 0. DD-RSH-CAM wasn't run in that cell, and its energies at those charges are given the same changes.", "As the Fermi level rises through the gap, the defect's charge goes from +2 to 0. (+2/0) lies 3.16 eV above the valence-band top and 4.75 eV below the conduction-band bottom. It takes more than one electron at once (negative U), and there the charge +1 lies 0.27 eV higher. No negative state was found to be stable in the gap.", "Counting from the valence-band top, the study from r²SCAN's energies, in HSE06's gap of 5.4 eV, has (+2/0) at 1.49 eV. That puts (+2/0) 3.93 eV below HSE06's conduction-band bottom.", "At a charge of +2, its 2 nearest Ge (at first 1.73 Å away) move about 0.4 Å outwards. At a charge of 0, its 2 nearest Ge (at first 1.73 Å away) move about 0.4 Å inwards.", "The defect's own relaxation in DD-RSH-CAM gained 0.05 eV at +2, 0.08 eV at +1 and 0.05 eV at 0.", "The following capture's numbers are only for information, and aren't settled, since one of its two states isn't counted as stable. At a charge of +2 the defect can capture an electron from the conduction-band bottom, which frees 4.49 eV. The atoms then move, by 6.7 amu^½ Å in mass-weighted distance, and give 2.41 eV to phonons, so the emission peaks at 2.08 eV. Of that relaxation, 0.44 eV is the correction for the cell's size, mostly for the ions' polarisation beyond it. The motion and its forces are only those within the cell. By the forces that set off that motion, the phonons' mean energy is 42 meV, and so the Huang–Rhys factor is 58. That makes the band 0.75 eV wide at half its height in the cold, and 0.91 eV at 300 K. The two states' parabolas cross 0.45 eV up, which is the classical barrier to capture without light. Any error in DD-RSH-CAM's gap passes into these energies. This capture is at the level (+2/+1), 3.43 eV above the valence-band top and 4.49 eV below the conduction-band bottom. That isn't among the levels above, since the state at a charge of +1 misses being stable by 0.27 eV where it comes nearest. In that state, with one unpaired electron and 87% of the atoms' spin on two Ge and four O, its 2 nearest Ge (at first 1.73 Å away) move about 0.15 Å inwards.", "No run was made at a negative charge, since the search stops where PBEsol shows no level of the defect's own for more electrons, so such a state isn't ruled out.", "The levels on the other sites are only for information, and are from r²SCAN's energies in the first supercell, counted from HSE06's valence-band top. On O3 it costs 0.14 eV more in mid-gap, and has (+2/0) at 2.50 eV. On O1 it costs 0.60 eV more in mid-gap, and has (+2/+1) at 1.49 eV; (+1/0) at 2.08 eV. Another site is within 0.1 eV of the cheapest somewhere in the gap, and its donor and deepest levels may differ from the reported site's by over 0.25 eV, so the real crystal may have both sites' levels.", "The remaining notes are on the crystal's structure and ground state.", "The crystal lies 12 meV per atom above another structure of this formula, one from the Materials Project in space group I4_1/a."]}, "run_times": {"this_property": ["Our DFT code, r²SCAN DFPT permittivity and Born charges with their ground state (30 atoms, 24 k-points, further k-points of its own for the field's response): 44 s on 16 vCPUs (AMD EPYC).", "Our DFT code, RPA@r²SCAN dielectric matrix at one q-point with its ground state (30 atoms, 2 k-points, 1,811 empty bands, 150 eV screening cutoff): 73 s on 16 vCPUs (AMD EPYC).", "Our DFT code, DD-RSH-CAM single point (30 atoms, 18 k-points): 4.7 min on 16 vCPUs (AMD EPYC).", "Our DFT code, DD-RSH-CAM's screened stand-in single point with band energies (30 atoms, 18 k-points, bands at 6 k-points): 7.3 min on 16 vCPUs (Intel Xeon).", "Our DFT code, r²SCAN single point (30 atoms, 24 k-points): 8 s on 16 vCPUs (AMD EPYC).", "Our DFT code, HSE06 single point with band energies (30 atoms, 18 k-points, bands at 6 k-points): 3.8 min on 16 vCPUs (AMD EPYC).", "Our DFT code, r²SCAN single point with band energies (30 atoms, 48 k-points, bands at 4 k-points): 12 s on 16 vCPUs (AMD EPYC).", "Our DFT code, r²SCAN DFPT Γ-point phonons, permittivity and Born charges with their ground state (30 atoms, 24 k-points, further k-points of its own for the field's response): 2.0 min on 16 vCPUs (AMD EPYC).", "pydefect, finite-size charge corrections, 24 runs: 2 to 4 s each on 4 vCPUs, summing to 66 s.", "Its runs, timed or not, include those on the perfect crystal, and the semilocal search for the defect's structures."]}}